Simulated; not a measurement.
{"formula": "Tl3Mn2Se4", "space_group": "C2/c", "property": "orbital make-up of the electronic states", "method": {"name": "r²SCAN+rVV10, with Löwdin's projections of the states", "program": "our DFT code", "known_error": "In our tests on 61 crystals, our DFT code and VASP agreed within 0.05 eV on a centre and 1 point on a share nine times in ten, but another choice of orbitals often changes a share by 10 to 60% of itself, and typically moves a centre by 0.1 eV, or by 0.3 for an early metal's d and 0.7 for a metal's p."}, "notes": ["Our DFT code projects the states on free atoms' orbitals, made orthogonal by Löwdin's method, and our own script averages over energy, so counts and shares are approximate.", "A shell's centre is the mean energy of the middle 80% of its filled states, over all its element's atoms, and its marks are the means around their 10% and 90% points. Its count includes its share of the bonds, so a formally empty shell has one too.", "Energies are from the Fermi level, and states are counted down to −12 eV, or −17 for Tl 6s, Tl 6p and Se 4p. A shell may have gaps between its marks, so its centre is a mean and needn't be a level. Weight in a distant band can pull a mark far out, and the centre too.", "Densities of states are of both spins, and are converged to about 5%, except beside narrow peaks and in dips. Those at the Fermi level are averaged over about 0.1 eV, so beside a steep edge they take in its tail.", "The rest of the states lies in shells that aren't named, such as most elements' outer s, or in no orbital, as between the atoms. Most metals' empty p shells aren't projected on, so their neighbours' counts and shares take in part of that weight.", "These states are calculated without spin–orbit coupling, which would split Se 4p and Tl 6p.", "The remaining notes are on the crystal's structure and ground state.", "r²SCAN+rVV10 can give a metal moments that are too large, or that the real one lacks, and can choose the wrong order."], "structure": {"cell": {"a": 14.396, "b": 10.644, "c": 6.557, "beta": 92.08}, "sites": [["Tl", "4e", 0, 0.0964, 0.25], ["Tl", "8f", 0.1114, 0.3689, 0.9838], ["Mn", "8f", 0.2133, 0.1266, 0.5798], ["Se", "8f", 0.1243, 0.3184, 0.4947], ["Se", "8f", 0.1706, 0.0819, 0.9348]], "relaxed_in": "r²SCAN+rVV10", "starting_structure": "a calculated one from the Open Quantum Materials Database"}, "values": {"filled_shells": {"Tl 6s": {"electrons_per_atom": 1.9, "centre_eV": -4.74, "lower_mark_eV": -6.3, "upper_mark_eV": -1.2}, "Tl 6p": {"electrons_per_atom": 1.0, "centre_eV": null, "lower_mark_eV": null, "upper_mark_eV": -1.2}, "Mn 3d": {"electrons_per_atom": 5.3, "centre_eV": -2.98, "lower_mark_eV": -4.1, "upper_mark_eV": -1.1}, "Se 4p": {"electrons_per_atom": 4.7, "centre_eV": -2.55, "lower_mark_eV": -5.0, "upper_mark_eV": -0.8}}, "states_at_the_fermi_level_per_eV_per_atom": 0.24, "mean_states_per_eV_per_atom_in_ranges_from_the_fermi_level": {"−1.5 to 0 eV": 0.57, "−0.3 to 0 eV": 0.31, "0 to 0.3 eV": 0.33, "0 to 1.5 eV": 0.076}, "shares_at_the_fermi_level_percent": {"Se 4p": 61, "Mn 3d": 22, "Tl 6s": 8, "Tl 6p": 5, "the rest": 4}, "states_at_the_fermi_level_per_eV_per_atom_of_its_element": {"Tl 6s": 0.061, "Tl 6p": 0.036, "Mn 3d": 0.24, "Se 4p": 0.33}}, "ground_state": {"method": "r²SCAN+rVV10", "program": "our DFT code", "energy_above_hull_meV_per_atom": 41, "magnetic_order": "antiferromagnetic"}, "notes_on_the_results": {"notes": ["Part of Tl 6p lies far down, among the s bands, which pull its lower mark down to −12.9 eV, and can pull its centre too, which comes out at −4.36 eV, so neither is given as a value.", "Within 1.5 eV of the Fermi level the density of states, per eV and atom and averaged over about 0.1 eV, is highest (0.79) at the lower end of that range. Unaveraged, it is under 0.002, as in a gap or a very light band, from about +0.43 to +1.43 eV."]}, "run_times": {"this_property": ["Our DFT code, r²SCAN+rVV10 single point with density of states (36 atoms, 72 k-points, 350-point k-mesh for the density of states, spin-polarised): 13 min on 16 vCPUs (Intel Xeon)."]}}